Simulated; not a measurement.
{"formula": "Sc8CP3S3", "space_group": "R-3m", "property": "electric field gradients and quadrupole couplings", "method": {"name": "r²SCAN", "program": "dft", "known_error": "In our tests on 74 crystals, 83 quadrupole couplings of various elements lay typically 10% from the measured ones, and within 25% four times in five, though small ones can be far off."}, "notes": ["The gradients are for atoms at rest. Vzz is the tensor's principal value of largest size. A coupling is the size of eQVzz/h, for the isotope's tabulated quadrupole moment Q (Stone, IAEA, INDC(NDS)-0833, 2021). A site's number counts its element's sites in the structure's order."], "caution": "Some of these results are doubtful; see the notes after them.", "values": {"sites": {"Sc1": {"Vzz_1e21_V_per_m2": 0.29, "asymmetry": 0.0, "Vzz_axis": "along c", "isotope": "45Sc", "quadrupole_coupling_size_MHz": 1.56, "highest_NQR_line_MHz": 0.335}, "Sc2": {"Vzz_1e21_V_per_m2": -0.49, "asymmetry": 0.94, "Vzz_axis": "at 30° to its shortest bond (to C)", "isotope": "45Sc", "quadrupole_coupling_size_MHz": 2.61, "highest_NQR_line_MHz": 0.507}, "C": {"Vzz_1e21_V_per_m2": 0.12, "asymmetry": 0.0}, "P": {"Vzz_1e21_V_per_m2": 0.73, "asymmetry": 0.13}, "S": {"Vzz_1e21_V_per_m2": 0.79, "asymmetry": 0.14, "isotope": "33S", "quadrupole_coupling_size_MHz": 1.33, "highest_NQR_line_MHz": 0.667}}}, "structure": {"cell": {"a": 7.349, "c": 18.006}, "sites": [["Sc", "6c", 0, 0, 0.2533], ["Sc", "18h", 0.1515, 0.8485, 0.0742], ["C", "3a", 0, 0, 0], ["P", "9e", 0.5, 0, 0], ["S", "9d", 0.5, 0, 0.5]], "relaxed_in": "r²SCAN", "starting_structure": "a calculated one from the Alexandria database"}, "ground_state": {"method": "r²SCAN", "program": "dft", "energy_above_hull_meV_per_atom": 43, "magnetic_order": "none"}, "notes_on_the_results": {"notes": ["At Sc2, a coarser mesh of k-points changes the gradient by 6%.", "At C, P and S, a coarser mesh of k-points may change the gradient by up to a quarter, or by 0.04 × 10²¹ V/m² where it is small.", "Where the asymmetry is near 1, Vzz's sign and axis say little."]}, "run_times": {"this_property": ["r²SCAN single point with electric field gradients, 2 runs (15 atoms): 7 s (7×7×7 k-mesh) and 13 s (9×9×9 k-mesh) on 16 vCPUs (AMD EPYC)."]}}